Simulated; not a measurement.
{"formula": "Ba12Cl5F19", "space_group": "P-62m", "property": "piezoelectric response", "method": {"name": "r²SCAN, from the Berry phases and stresses of strained cells, the Born charges and the vibrations at Γ, at 0 K", "program": "dft", "known_error": "In our tests of r²SCAN on three crystals like wurtzite, d₃₃ was 2 to 20% from the measured one, and a soft crystal's coefficients, or those whose electrons' and atoms' parts largely cancel, can be much further off."}, "notes": ["The coefficients are the independent ones of one domain, in Voigt's notation, with x along a and y in the plane of a and b. e is for a held strain, and d for a free crystal. Both change sign in the inverted crystal.", "The remaining notes are on the crystal's structure and ground state.", "The gap of a halide in r²SCAN is typically 25 to 35% too narrow, by our tests."], "caution": "Some of these results are doubtful; see the notes after them.", "values": {"largest_longitudinal_e_C_per_m2": 0.08, "largest_longitudinal_d_pC_per_N": 1.8, "largest_shear_d_pC_per_N": 3.6, "size_of_hydrostatic_d_pC_per_N": 0.0, "largest_longitudinal_g_mV_m_per_N": 21.9, "largest_thickness_coupling_k2_percent": 0.1, "largest_shear_thickness_coupling_k2_percent": 0.4, "largest_clamped_film_e31f_C_per_m2": 0.12, "largest_harvesting_figure_GPa": 0.18, "e_C_per_m2": {"e11": 0.08}, "d_pC_per_N": {"d11": 1.8}, "elastic_constants_GPa": {"C11": 89.7, "C12": 45.1, "C13": 38.1, "C33": 81.9, "C44": 20.5}}, "structure": {"cell": {"a": 14.08, "c": 4.266}, "sites": [["Ba", "3f", 0.178, 0, 0], ["Ba", "3f", 0.6267, 0, 0], ["Ba", "6k", 0.1662, 0.4755, 0.5], ["Cl", "2c", "1/3", "2/3", 0], ["Cl", "3g", 0.8113, 0, 0.5], ["F", "1a", 0, 0, 0], ["F", "3f", 0.4386, 0, 0], ["F", "3g", 0.2797, 0, 0.5], ["F", "6j", 0.1823, 0.3759, 0], ["F", "6k", 0.1256, 0.6382, 0.5]], "relaxed_in": "r²SCAN", "starting_structure": "a calculated one from the Materials Project"}, "ground_state": {"method": "r²SCAN", "program": "dft", "energy_above_hull_meV_per_atom": 5, "magnetic_order": "none"}, "notes_on_the_results": {"notes": ["The longitudinal e is largest in size along a, at +0.08 C/m². Of that, −0.01 comes from the electrons with the atoms held, and +0.09 from the atoms' shifts.", "A plate's most nearly longitudinal thickness vibration has a coupling k² of up to 0.1%, with the plate's normal along a. Along it, the static permittivity with the cell held is 9.3, and the stiffness against stretching is 90 GPa. A shear thickness vibration's k² is up to 0.4%, with the normal along the lattice's [1 −1 0]. Its motion is along (x, y, z) = (0.50, 0.87, 0.00), with an e of 0.08 C/m² in size and a stiffness at zero field of 22.3 GPa. The static permittivity along that normal is 9.3.", "In a film that its substrate holds in the plane, the transverse coefficient e₃₁,f, which is the charge on its faces for a stretch in the plane, is up to 0.12 C/m² in size, with the film's normal along a. With that normal, e₃₁,f is −0.12 C/m² for a stretch along (x, y, z) = (0.00, 1.00, 0.00), against −0.03 for one across that. Of the −0.12, +0.01 comes from the electrons with the atoms held, and −0.13 from the atoms' shifts. The harvesting figure e₃₁,f²/ε is up to 0.18 GPa, with the normal along a, where the film's relative permittivity is 9.3.", "In size, the largest longitudinal d is 1.8 pC/N, along a. The largest voltage coefficient g of a plate with electrodes on its faces, which is d over the free crystal's permittivity, both along its normal, is 21.9 mV m/N, along a. The largest shear coefficient of any cut is 3.6 pC/N in size, with the field along the lattice's [1 −1 0], and the shear in a plane that contains the field. The crystal isn't polar, so an equal pressure on all sides gives no polarisation.", "No total e here reaches 0.1 C/m², and two programs' values can differ by 0.02 C/m², so e and the figures that follow from it are rough."]}, "run_times": {"this_property": ["r²SCAN DFPT Γ-point phonons, permittivity and Born charges with their ground state (36 atoms, 24 k-points, further k-points of its own for the field's response): 1.9 min on 16 vCPUs (AMD EPYC).", "r²SCAN single point with Berry-phase polarisation, 3 runs (36 atoms, 24 k-points): 27 to 29 s each on 4 vCPUs (AMD EPYC), summing to 85 s.", "r²SCAN single point with Berry-phase polarisation, 2 runs (36 atoms, 24 k-points): 13 to 16 s each on 16 vCPUs (AMD EPYC).", "Together these used 44 vCPU-minutes."]}}